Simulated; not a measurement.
{"formula": "C10H13NO", "space_group": "P2_1", "property": "spin–orbit splittings at the band edges", "method": {"name": "r²SCAN with spin–orbit coupling", "program": "dft", "known_error": "In our tests on 11 semiconductors with no atom heavier than tellurium, r²SCAN's split-off energies were typically 5% under the measured ones (in Carrier and Wei, arXiv:cond-mat/0403409), while its gaps are usually too narrow, and its spin splittings have had only one test against measurement (Sakano et al., arXiv:1205.3005)."}, "notes": ["The bands, and so the gap, were made self-consistent with spin–orbit coupling, with no atom moved.", "Coordinates of k are in the reciprocal axes of the conventional cell.", "The remaining notes are on the crystal's structure and ground state.", "In a crystal of molecules, the gap in r²SCAN+rVV10 was typically 35 to 45% narrower than by G₀W₀ in our tests."], "structure": {"cell": {"a": 4.968, "b": 9.931, "c": 9.386, "beta": 105.72}, "sites": [["C", "2a", 0.0309, 0, 0.0855], ["C", "2a", 0.1196, 0.9005, 0.1919], ["C", "2a", 0.1345, 0.0036, 0.9621], ["C", "2a", 0.185, 0.4327, 0.4412], ["C", "2a", 0.2893, 0.6177, 0.6338], ["C", "2a", 0.3168, 0.8053, 0.1763], ["C", "2a", 0.3294, 0.9085, 0.9454], ["C", "2a", 0.3438, 0.5632, 0.4925], ["C", "2a", 0.4221, 0.8104, 0.0526], ["C", "2a", 0.4307, 0.7014, 0.2914], ["H", "2a", 0.0402, 0.9506, 0.5846], ["H", "2a", 0.0402, 0.8989, 0.2887], ["H", "2a", 0.0665, 0.0808, 0.8788], ["H", "2a", 0.0665, 0.6384, 0.6169], ["H", "2a", 0.1185, 0.5752, 0.9013], ["H", "2a", 0.0591, 0.6906, 0.3453], ["H", "2a", 0.2413, 0.3556, 0.5269], ["H", "2a", 0.2312, 0.3943, 0.3413], ["H", "2a", 0.3561, 0.5445, 0.7231], ["H", "2a", 0.4047, 0.711, 0.6681], ["H", "2a", 0.4109, 0.9133, 0.8494], ["H", "2a", 0.4225, 0.2372, 0.9573], ["H", "2a", 0.4323, 0.0462, 0.4897], ["O", "2a", 0.3308, 0.1546, 0.6923], ["N", "2a", 0.2652, 0.6646, 0.3762]], "relaxed_in": "r²SCAN+rVV10", "starting_structure": "a measured one from the Crystallography Open Database"}, "values": {"r²SCAN_gap_without_the_coupling_eV": 4.16, "r²SCAN_gap_with_the_coupling_eV": 4.16, "valence_top_at": "zone-boundary point k = (0.5, 0, 0)", "conduction_bottom_at": "zone-boundary point k = (0.5, 0, −0.5)", "valence_spin_splitting_meV": 0, "valence_spin_splitting_coefficient_α_eV_Å": "under 0.05", "conduction_spin_splitting_meV": 0, "conduction_spin_splitting_coefficient_α_eV_Å": "under 0.05"}, "ground_state": {"method": "r²SCAN+rVV10", "program": "dft", "energy_above_hull_meV_per_atom": 112, "magnetic_order": "none"}, "notes_on_the_results": {"notes": ["Without the coupling, neither edge is a threefold level that lies clear of the other bands, so no split-off energy is given.", "Spins at the valence edge: the band's two branches lie within 1 meV of each other. Near the zone-boundary point k = (0.5, 0, 0) they have no splitting that is linear in k, or one with a coefficient under 0.05 eV Å. The fit gives about 0.005, which is too small to be resolved here.", "Spins at the conduction edge: the band's two branches lie within 1 meV of each other. Near the zone-boundary point k = (0.5, 0, −0.5) they have no splitting that is linear in k, or one with a coefficient under 0.05 eV Å.", "The remaining notes are on the crystal's structure and ground state.", "Its volume ends 6% smaller than in the measured structure from which it began. The calculation leaves out thermal and zero-point expansion."]}, "run_times": {"this_property": ["r²SCAN single point, 2 runs (50 atoms): 6 s (24 k-points) and 22 s (96 k-points) on 16 vCPUs.", "r²SCAN single point with band energies, 2 runs (50 atoms, 24 k-points): 9 s (bands at 10 k-points) and 55 s (bands at 74 k-points) on 16 vCPUs (Intel Xeon).", "r²SCAN+SOC single point with band energies (50 atoms, 24 k-points, with a search for the band edges over many further k-points): 87 s on 16 vCPUs (AMD EPYC).", "Together these used 48 vCPU-minutes."]}}